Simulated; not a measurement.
{"formula": "Ca3SiO", "space_group": "Pnma", "property": "point defect", "of": {"defect": "interstitial Ca"}, "method": {"name": "HSE06 supercell at one k-point, with the atoms held where r²SCAN left them after a search in PBEsol, and corrected for its size", "program": "VASP 6.6.1, with our DFT code for the band gap and the permittivities, and pydefect 0.10.1 for the correction", "known_error": "This sort of defect wasn't checked systematically, but donors' levels deeper than 0.1 eV were 0.3 eV from measured ones on average, and anion vacancies' 0.5 eV."}, "notes": ["Charges from +2 to 0 were calculated, in a supercell of 80 atoms whose images lie 13.3 Å apart. There, at one mean-value k-point, away from Γ, VASP relaxed eight defect structures with PBEsol, and then, with r²SCAN, the best at each charge that the defect held. A relaxation stops, often at its first step in the second functional, once it is predicted to gain under 4 meV more in the first or 8 meV in the second, and that gain is counted. One that runs out of steps may have up to 50 meV left. The size correction (after Kumagai and Oba) uses a static permittivity of 28 to 32 by axis, from our DFT code's perturbation theory with r²SCAN. That functional gives this crystal a direct gap of only 0.33 eV, so the permittivity is a rough one, from a coarse k-mesh that avoids the points of high symmetry.", "Only its likeliest places were calculated, so a lower one may have been missed. Only the nearest neighbours are listed, so longer bonds may be left out.", "A shallow level's depth isn't the hybrid's own, since the model takes its mass and permittivity from the study in r²SCAN."], "caution": "Some of these results are doubtful; see the notes after them.", "structure": {"cell": {"a": 6.638, "b": 9.396, "c": 6.656}, "sites": [["Ca", "4c", -0.0016, 0.25, 0.035], ["Ca", "8d", 0.2366, 0.5177, 0.2634], ["Si", "4c", 0.0055, 0.25, 0.5009], ["O", "4a", 0, 0, 0]], "relaxed_in": "r²SCAN", "starting_structure": "a measured one from the Crystallography Open Database"}, "values": {"host_band_gap_eV": 0.61, "stable_charges": [2, 1, 0], "further_charges_may_be_stable": true, "transition_levels": [{"charges": "+2/+1", "above_valence_band_eV": 0.6, "below_conduction_band_eV": 0.01, "kind": "shallow donor"}, {"charges": "+1/0", "above_valence_band_eV": 0.61, "below_conduction_band_eV": 0.0, "kind": "shallow donor"}]}, "ground_state": {"method": "r²SCAN", "program": "our DFT code", "energy_above_hull_meV_per_atom": 0, "magnetic_order": "none"}, "notes_on_the_results": {"notes": ["VASP then ran HSE06 on four of the defect's structures and on the perfect cell, with the atoms held. Those are the states that were stable in r²SCAN or might become so, and the hybrid hasn't tested any other charge. The valence-band top is the perfect cell's highest level, moved by r²SCAN's step from its k-point to the true top, and the gap of 0.6 eV is HSE06's by our DFT code.", "As the Fermi level rises through the gap, the defect's charge goes from +2 to +1, then 0. (+2/+1) is shallow: no deeper state of its electron was found, and a hydrogen-like model with a calculated band mass of 0.18 free-electron masses binds it by roughly 0.011 eV. (+1/0) is shallow: no deeper state of its electron was found, and a hydrogen-like model with a calculated band mass of 0.18 free-electron masses binds it by under 0.01 eV. No negative state was found to be stable in the gap.", "Counting from the valence-band top, the study from r²SCAN's energies, in the same gap, has (+2/+1) shallow, about 0.011 eV from the conduction-band bottom by a hydrogen-like model; (+1/0) shallow, under 0.01 eV from the conduction-band bottom by a hydrogen-like model.", "At a charge of +2, it has 2 O at 2.40 to 2.43 Å, 3 Ca at 2.56 to 2.91 Å and 2 Si at 2.75 to 2.80 Å, and one Ca atom has moved 1.2 Å away from it.", "No run was made at a negative charge, since the search stops where PBEsol shows no level of the defect's own for more electrons, so such a state isn't ruled out.", "These further numbers aren't settled. Another state at a charge of +1 isn't counted, since some of the charge is in a band. If it is counted, then by HSE06's own states, at +2, +1 and 0, (+2/+1) lies 0.04 eV inside the conduction band. The energy of so spread an electron depends on the cell. At its one k-point, the perfect crystal's lowest empty level lies 0.40 eV above the conduction-band bottom, and the electron gains up to 0.08 eV by exchange with itself.", "The remaining notes are on the crystal's structure and ground state.", "In r²SCAN, a gap as narrow as this crystal's is often half the real one, or less."]}, "run_times": {"this_property": ["Our DFT code, r²SCAN single point (20 atoms, 24 k-points): 11 s on 4 vCPUs (AMD EPYC).", "Our DFT code, HSE06 single point (20 atoms, 32 k-points): 1.8 min on 16 vCPUs (AMD EPYC).", "Our DFT code, r²SCAN single point with band energies (20 atoms, 54 k-points, bands at 4 k-points): 20 s on 4 vCPUs (AMD EPYC).", "Our DFT code, r²SCAN DFPT permittivity and Born charges with their ground state (20 atoms, 24 k-points): 2.4 min on 16 vCPUs (AMD EPYC).", "Our DFT code, r²SCAN DFPT Γ-point phonons with their ground state (20 atoms, 24 k-points): 23 min on 16 vCPUs (AMD EPYC).", "pydefect, finite-size charge corrections, 10 runs: 2 to 3 s each on 4 vCPUs, summing to 21 s.", "Its runs, timed or not, include those on the perfect crystal, and the semilocal search for the defect's structures."]}}